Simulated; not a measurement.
{"formula": "ZrO2", "space_group": "P4_2/nmc", "property": "a dopant's or impurity's charge states, levels and formation energy", "of": {"defect": "interstitial Au"}, "series": ["Guests between the atoms in ZrO2 (P4_2/nmc)", "Au between the atoms in different crystals"], "results": {"r²SCAN": {"method": {"name": "r²SCAN supercell at one k-point, searched from several starting structures in PBEsol, corrected for its size, and set against HSE06's band edges", "program": "VASP 6.6.1 for the supercells and the alignment of the band edges, and our DFT code for the host's permittivities, gap in HSE06 and competing phases, with our own scripts for the search, the relaxations and the size correction", "known_error": "As it's run here, against 10 measured levels of interstitials (all in Si or Ge), this method was 0.08 eV off on average, or 7% of the gap (18% at worst), where guessing mid-gap is 27% off. Any that it didn't find in the gap (2) count as at its edge. That passed our mark. As it's run here, against 33 measured levels of 4d and 5d metals on a site (21 in Si or Ge), this method was 0.18 eV off on average, or 14% of the gap (35% at worst), and mostly too high, where guessing mid-gap is 26% off. Any that it didn't find in the gap (5) count as at its edge. That passed our mark. The tests of the method as it's run here weren't blind: the calculation, and our rules for which values count, were refined after results on those cases had been seen, though nothing was fitted to them. Formation energies were checked only for 8 interstitial 3d metals in Si, and were 0.43 eV (16%) from measured ones on average, and mostly too low.", "formation_energies": "They are VASP's, and aren't shifted to our DFT code's, since no repeat in that code gave one. Only one of the host's elements is set by our DFT code's formation energy of the host. VASP's PAW files here are lighter, and on 247 binary compounds such files' formation energies differed from our DFT code's by 2% on average, but by up to 0.6 eV an ion in oxides."}, "values": {"stable_charges": null, "transition_levels": null, "formation_energy_with_fermi_level_at_valence_band_top_eV": null, "formation_energy_with_fermi_level_in_mid_gap_eV": null}}, "HSE06": {"method": {"name": "HSE06 supercell at one k-point, with the atoms relaxed from where r²SCAN left them after a search in PBEsol, and corrected for its size", "program": "Our DFT code, after the semilocal runs in VASP 6.6.1, with our own scripts for the search, the relaxations and the size correction", "known_error": "As it's run here, against 9 measured levels of interstitials (all in Si or Ge), this method was 0.13 eV off on average, or 12% of the gap (28% at worst), where guessing mid-gap is 26% off. Any that it didn't find in the gap (2) count as at its edge. That missed our pass mark, since it lacked over a fifth of the levels. It gave no value for 1 more. As it's run here, against 33 measured levels of 4d and 5d metals on a site (21 in Si or Ge), this method was 0.12 eV off on average, or 10% of the gap (32% at worst), and mostly too high, where guessing mid-gap is 26% off. Any that it didn't find in the gap (6) count as at its edge. That passed our mark. The tests of the method as it's run here weren't blind: the calculation, and our rules for which values count, were refined after results on those cases had been seen, though nothing was fitted to them."}, "values": {"stable_charges": null, "transition_levels": null}}, "DD-RSH-CAM": {"method": {"name": "DD-RSH-CAM supercell at one k-point, with the atoms relaxed from where r²SCAN left them after a search in PBEsol, and corrected for its size", "program": "Our DFT code, after the semilocal runs in VASP 6.6.1, with our own scripts for the search, the relaxations and the size correction", "known_error": "As it's run here, against 9 measured levels of interstitials (all in Si or Ge), this method was 0.23 eV off on average, or 20% of the gap (54% at worst), and mostly too high, where guessing mid-gap is 26% off. Any that it didn't find in the gap (2) count as at its edge. That missed our pass mark, since it lacked over a fifth of the levels. It gave no value for 1 more. As it's run here, against 31 measured levels of 4d and 5d metals on a site (21 in Si or Ge), this method was 0.17 eV off on average, or 13% of the gap (32% at worst), and mostly too high, where guessing mid-gap is 25% off. Any that it didn't find in the gap (6) count as at its edge. That passed our mark. It gave no value for 2 more. The tests of the method as it's run here weren't blind: the calculation, and our rules for which values count, were refined after results on those cases had been seen, though nothing was fitted to them."}, "values": {"stable_charges": null, "transition_levels": null}}}, "explaining_quantities": {"about": "These are for the first supercell, and the charges that came out stable, except those whose energy is only an estimate. Each functional relaxes from the last one's structure, and stops once it's predicted to gain under 8 meV more (16 in r²SCAN, after its first step), so distances may be a few hundredths of an Å off its own minimum, or still the last one's. One k-point can split bonds that should be equal, by as much as 6% for a soft centre in a narrow gap, and so a splitting of that size doesn't show a real distortion. A guest's move off its site may be false too. Orbitals are Kohn–Sham ones at the supercell's one k-point, which misses the band edges, and count from that functional's own valence-band top with no correction for the cell's charge, so they aren't transition levels. The nearest atoms needn't all be bonded.", "host_band_edges_on_r²SCAN's_structure_with_the_mean_potentials_aligned": {"r²SCAN": {"valence_band_top_eV": 0.0, "conduction_band_bottom_eV": 4.59}, "HSE06": {"valence_band_top_eV": -0.72, "conduction_band_bottom_eV": 4.99}}, "r²SCAN": {"moments_and_shares": "within VASP's atomic spheres", "by_charge": {"+4": {"is_settled": false, "nearest_atoms_Å": {"O": [1.98, 1.99, 1.99, 2.03, 2.18, 2.26]}, "largest_move_of_a_host_atom_Å": 0.65, "the_cell's_moment_μB": 1, "moment_on_the_guest_μB": 0.31, "highest_filled_orbital": {"eV": 0.48, "percent_on_the_guest": 33}, "lowest_empty_orbital": {"eV": 1.48, "percent_on_the_guest": 37}}, "+3": {"is_settled": false, "no_atom_moved_in_this_functional": true, "nearest_atoms_Å": {"O": [1.97, 1.99, 2.0, 2.02, 2.39]}, "largest_move_of_a_host_atom_Å": 0.55, "the_cell's_moment_μB": 0, "highest_filled_orbital": {"eV": 0.33, "percent_on_the_guest": 25}, "lowest_empty_orbital": {"eV": 2.34, "percent_on_the_guest": 44}}, "+1": {"is_settled": false, "no_atom_moved_in_this_functional": true, "nearest_atoms_Å": {"O": [2.29, 2.29, 2.3, 2.3, 2.45, 2.45, 2.46, 2.46], "Zr": [2.74, 2.75, 2.75, 2.76]}, "largest_move_of_a_host_atom_Å": 0.36, "the_cell's_moment_μB": 0, "highest_filled_orbital": {"eV": 1.14, "percent_on_the_guest": 49}, "lowest_empty_orbital": {"eV": 4.12, "percent_on_the_guest": 24}}, "-1": {"is_settled": false, "nearest_atoms_Å": {"O": [2.42, 2.48, 2.63, 2.64, 2.77, 2.89, 2.9], "Zr": [2.53, 2.55]}, "largest_move_of_a_host_atom_Å": 2.02, "the_cell's_moment_μB": 0, "highest_filled_orbital": {"eV": 1.59, "percent_on_the_guest": 30}, "lowest_empty_orbital": {"eV": 4.36, "percent_on_the_guest": 4}}, "-3": {"is_settled": false, "nearest_atoms_Å": {"O": [2.31, 2.47, 2.64, 2.67, 2.74, 2.76, 2.77], "Zr": [2.61, 2.63, 2.66, 2.77]}, "largest_move_of_a_host_atom_Å": 1.13, "the_cell's_moment_μB": 0, "highest_filled_orbital": {"eV": 3.85, "percent_on_the_guest": 5}, "lowest_empty_orbital": {"eV": 4.5, "percent_on_the_guest": 8}}}}, "HSE06": {"moments_and_shares": "Hirshfeld's and Voronoi's, in our DFT code", "by_charge": {"+4": {"is_settled": false, "nearest_atoms_Å": {"O": [1.96, 1.96, 1.97, 2.0, 2.17, 2.25]}, "largest_move_of_a_host_atom_Å": 0.67, "the_cell's_moment_μB": 1, "moment_on_the_guest_μB": 0.33, "highest_filled_orbital": {"eV": 0.52, "percent_on_the_guest": 28}, "lowest_empty_orbital": {"eV": 2.63, "percent_on_the_guest": 33}}, "+3": {"is_settled": false, "nearest_atoms_Å": {"O": [1.96, 1.97, 1.98, 2.0, 2.39]}, "largest_move_of_a_host_atom_Å": 0.58, "the_cell's_moment_μB": 0, "highest_filled_orbital": {"eV": 0.35, "percent_on_the_guest": 20}, "lowest_empty_orbital": {"eV": 3.81, "percent_on_the_guest": 39}}, "+1": {"is_settled": false, "nearest_atoms_Å": {"O": [2.28, 2.29, 2.29, 2.29, 2.46, 2.46, 2.46, 2.46], "Zr": [2.75, 2.75, 2.75, 2.76]}, "largest_move_of_a_host_atom_Å": 0.35, "the_cell's_moment_μB": 0, "highest_filled_orbital": {"eV": 1.16, "percent_on_the_guest": 41}, "lowest_empty_orbital": {"eV": 5.32, "percent_on_the_guest": 20}}, "-1": {"is_settled": false, "nearest_atoms_Å": {"O": [2.4, 2.48, 2.64, 2.65, 2.76, 2.89, 2.9], "Zr": [2.54, 2.57, 2.59]}, "largest_move_of_a_host_atom_Å": 2.01, "the_cell's_moment_μB": 0, "highest_filled_orbital": {"eV": 2.06, "percent_on_the_guest": 30}, "lowest_empty_orbital": {"eV": 5.47, "percent_on_the_guest": 6}}, "-3": {"is_settled": false, "nearest_atoms_Å": {"O": [2.31, 2.46, 2.56, 2.64, 2.68, 2.78, 2.8, 2.8], "Zr": [2.63, 2.64, 2.64, 2.81]}, "largest_move_of_a_host_atom_Å": 1.16, "the_cell's_moment_μB": 0, "highest_filled_orbital": {"eV": 4.32, "percent_on_the_guest": 4}, "lowest_empty_orbital": {"eV": 5.54, "percent_on_the_guest": 7}}}}, "DD-RSH-CAM": {"moments_and_shares": "Hirshfeld's and Voronoi's, in our DFT code", "by_charge": {"+4": {"is_settled": false, "nearest_atoms_Å": {"O": [1.96, 1.96, 1.96, 1.99, 2.18, 2.25]}, "largest_move_of_a_host_atom_Å": 0.69, "the_cell's_moment_μB": 1, "moment_on_the_guest_μB": 0.31, "highest_filled_orbital": {"eV": 0.37, "percent_on_the_guest": 26}, "lowest_empty_orbital": {"eV": 3.66, "percent_on_the_guest": 31}}, "+3": {"is_settled": false, "nearest_atoms_Å": {"O": [1.94, 1.96, 1.97, 1.99, 2.39]}, "largest_move_of_a_host_atom_Å": 0.58, "the_cell's_moment_μB": 0, "highest_filled_orbital": {"eV": 0.34, "percent_on_the_guest": 19}, "lowest_empty_orbital": {"eV": 4.91, "percent_on_the_guest": 39}}, "+1": {"is_settled": false, "nearest_atoms_Å": {"O": [2.29, 2.29, 2.29, 2.3, 2.47, 2.47, 2.47, 2.47], "Zr": [2.76, 2.76, 2.77, 2.77]}, "largest_move_of_a_host_atom_Å": 0.36, "the_cell's_moment_μB": 0, "highest_filled_orbital": {"eV": 1.06}, "lowest_empty_orbital": {"eV": 6.22, "percent_on_the_guest": 20}}, "-1": {"is_settled": false, "nearest_atoms_Å": {"O": [2.41, 2.49, 2.64, 2.65, 2.76, 2.89, 2.9], "Zr": [2.56, 2.57, 2.61]}, "largest_move_of_a_host_atom_Å": 2.01, "the_cell's_moment_μB": 0, "highest_filled_orbital": {"eV": 2.37, "percent_on_the_guest": 32}, "lowest_empty_orbital": {"eV": 6.36, "percent_on_the_guest": 6}}, "-3": {"is_settled": false, "nearest_atoms_Å": {"O": [2.32, 2.46, 2.57, 2.64, 2.69, 2.78, 2.79, 2.81], "Zr": [2.64, 2.64, 2.66, 2.81]}, "largest_move_of_a_host_atom_Å": 1.13, "the_cell's_moment_μB": 0, "highest_filled_orbital": {"eV": 4.67, "percent_on_the_guest": 5}, "lowest_empty_orbital": {"eV": 6.46, "percent_on_the_guest": 8}}}}}, "structure": {"host": {"relaxed_in": "r²SCAN", "relaxed_by": "our DFT code", "origin_choice": 2, "cell": {"a": 3.601, "c": 5.227}, "sites": [["Zr", "2a", 0.75, 0.25, 0.75], ["O", "4d", 0.25, 0.25, 0.0532]], "starting_structure": "a calculated one from the Materials Project"}, "defect_in_r²SCAN": {"supercell_vectors_Å": [[3.601, 7.202, -5.227], [3.601, 7.202, 5.227], [7.202, -3.601, -5.227]], "the_16_nearest_atoms_from_the_guest_by_charge_Å": {"+4, not settled": [["O", 1.53, 0.06, 1.26], ["O", -0.06, 1.97, 0.28], ["O", -0.01, -1.97, 0.27], ["O", -1.57, -0.01, -1.29], ["O", -1.71, -0.15, 1.34], ["O", 1.74, 0.0, -1.45], ["Zr", -0.08, 0.0, 2.67], ["Zr", 1.88, 2.01, -0.71], ["Zr", 1.91, -2.02, -0.76], ["O", -0.01, 1.84, -2.21], ["O", 0.03, -1.85, -2.22], ["Zr", -1.96, -2.03, -0.65], ["Zr", -1.98, 2.02, -0.69], ["Zr", -0.02, 0.0, -3.24], ["O", 0.03, -1.92, 3.17], ["O", -0.11, 1.92, 3.17]], "+3, not settled": [["O", -1.51, -0.06, 1.26], ["O", 0.09, -1.96, 0.3], ["O", 0.03, 1.99, 0.25], ["O", 1.6, 0.0, -1.24], ["O", 1.88, 0.36, 1.43], ["O", -2.07, 0.02, -1.49], ["Zr", 0.19, 0.01, 2.63], ["Zr", -1.87, -1.94, -0.67], ["O", -0.11, -1.78, -2.18], ["Zr", -1.89, 1.98, -0.72], ["O", -0.18, 1.79, -2.23], ["Zr", 2.07, 1.96, -0.46], ["Zr", 2.05, -2.01, -0.55], ["Zr", 0.05, 0.01, -3.23], ["O", -0.04, 1.9, 3.18], ["O", 0.1, -1.92, 3.2]], "+1, not settled": [["O", 2.11, 0.0, -0.88], ["O", -0.02, -2.12, 0.88], ["O", 0.0, 2.11, 0.9], ["O", -2.12, 0.02, -0.9], ["O", 1.75, 0.0, 1.72], ["O", 0.0, -1.75, -1.72], ["O", -0.01, 1.77, -1.71], ["O", -1.77, -0.01, 1.71], ["Zr", 1.93, -1.94, 0.02], ["Zr", 1.93, 1.95, -0.03], ["Zr", -1.96, -1.93, -0.02], ["Zr", -1.95, 1.95, 0.02], ["Zr", -0.01, 0.02, 2.84], ["Zr", -0.02, 0.01, -2.84], ["O", 1.84, 0.05, -3.62], ["O", 0.04, -1.85, 3.62]], "-1, not settled": [["O", 1.24, 1.78, -1.07], ["O", 1.3, -1.72, -1.24], ["Zr", 0.91, 0.09, -2.36], ["Zr", -1.45, -1.89, 0.92], ["Zr", -1.19, 2.06, 0.99], ["O", -1.09, 0.01, 2.39], ["O", 0.68, -2.09, 1.46], ["O", 0.79, 2.02, 1.73], ["O", 2.89, 0.04, -0.22], ["O", -2.84, 0.0, 0.56], ["O", -1.13, 0.11, -2.82], ["Zr", 2.51, -1.81, 0.66], ["O", 2.38, 0.04, 2.2], ["Zr", -2.85, 0.16, -1.67], ["Zr", 2.63, 1.9, 0.63], ["O", -2.68, 2.06, -0.65]], "-3, not settled": [["O", 0.37, -2.13, 0.82], ["O", -2.42, 0.31, -0.4], ["O", -1.46, 0.63, 2.03], ["Zr", -1.83, -1.85, 0.12], ["Zr", -1.54, 2.12, 0.24], ["O", 1.04, -1.59, -1.83], ["Zr", 0.51, 0.28, -2.59], ["O", 0.41, 2.33, 1.24], ["O", 2.12, 0.26, 1.71], ["O", 0.67, 2.15, -1.59], ["O", 2.61, 0.29, -0.88], ["Zr", 2.24, -1.63, 0.05], ["Zr", 2.1, 2.06, 0.03], ["Zr", 0.37, 0.49, 2.9], ["O", -1.42, 0.04, -3.06], ["O", -1.21, -3.3, -1.18]]}}}, "notes": {"on all the methods": ["Charges from +4 to −3 were calculated, in a supercell of 60 atoms whose images lie 9.6 Å apart. There, at one mean-value k-point, away from Γ, VASP relaxed 26 defect structures with PBEsol, and then, with r²SCAN, the best at each charge that the defect held. A relaxation stops, often at its first step in the second functional, once it is predicted to gain under 4 meV more in the first or 8 meV in the second (16 after its first step), and that gain is counted. One that runs out of steps may have up to 50 meV left. The size correction (after Kumagai and Oba) uses a static permittivity of 18 to 76 by axis.", "Only its likeliest places were calculated, so a lower one may have been missed.", "A guest that takes a host atom's site, and leaves that atom between the others, can count as this defect too, but the search often misses such forms. The values aren't compared with those of the two as separate defects, which may cost less.", "At a charge of −1 it has pushed one O so far that it may have taken that atom's site, and left that atom as the interstitial. The two may then cost less apart.", "Only the nearest neighbours are listed, so longer bonds may be left out.", "Every value leaves out spin–orbit coupling, which in r²SCAN hardly changes the host's gap. It is strong in the 5d shell of Au, so any level or spin that involves that shell is less sure.", "The host was relaxed with its symmetry kept. On a coarser k-mesh that both codes took, VASP's gap with the supercell's PAW files differs from our DFT code's in HSE06 by +0.002 eV (+0.0%), and in DD-RSH-CAM by +0.007 eV (+0.1%).", "DD-RSH-CAM's share of exact exchange comes from the electronic permittivity in r²SCAN, and wasn't made self-consistent. Fitted to the screening in the random-phase approximation on r²SCAN's bands, its inverse range is 1.49 Å⁻¹.", "The search can miss a lower structure. In the quickest 59 settled defects of a random sample, twelve further random starting structures at each charge that they held lowered the least energy at some Fermi level by over 0.1 eV in 8, in r²SCAN's first supercell, and by up to 1.3 eV (26% of that gap). This record's search had no such random structures.", "To scale any error here, 0.1 eV is 1.8% of this crystal's gap in HSE06. The tests and other runs of ours that the methods' notes cite mostly used earlier builds of the programs."], "on r²SCAN": ["The band edges are HSE06's, by our DFT code, 5.7 eV apart, with the top placed by VASP. Aligned by the mean electrostatic potential, HSE06's valence-band top lies 0.72 eV below r²SCAN's, and its conduction-band bottom 0.40 eV above r²SCAN's, whose gap is 4.59 eV with the supercell's settings. Unless it is said below, a deep level stays put while those edges move, so its depth changes by that edge's shift.", "The defect's levels aren't settled, since at a charge of −2 and −3 a rearrangement reached the far half of the cell. Started from the same rearrangement, the perfect supercell gains nothing that matters in PBEsol, so the rearrangement is the defect's own, and reaches too far for this cell.", "The study goes on without counting those runs of the defect, so none of the numbers below is settled. That leaves no calculated state at a charge of −2, though one there may be stable. It may lie far lower, so any formation energy below may be far too high, and any charge beyond those that were calculated is a guess. It takes more than one electron at once, but there the charge +2 lies 0.10 eV higher, so near that a negative U isn't shown. (+1/−1) lies 3.74 eV above the valence-band top and 1.97 eV below the conduction-band bottom. It takes more than one electron at once (negative U), and there the charge 0 lies 0.48 eV higher. (−1/−3) isn't settled: at a charge of −2, a state that holds its hole may be missing. Whatever that state's energy, the charges −1 and −3 cross 5.43 eV above the valence-band top and 0.28 eV below the conduction-band bottom. The charge of −1 may not be stable at all, since the state at a charge of −2 may lie lower.", "At a charge of +3, it has 5 O at 1.97 to 2.39 Å. At a charge of +4, with one unpaired electron and 79% of the atoms' spin on one Au and two O, it has 6 O at 1.98 to 2.26 Å. At a charge of +1, it has 8 O at 2.29 to 2.46 Å and 4 Zr at 2.75 Å. At a charge of −3, it has 8 O at 2.31 to 2.77 Å and 4 Zr at 2.61 to 2.77 Å, and one O atom has moved 1.1 Å away from it.", "Where the energy is below zero, the defect would form until it had moved the Fermi level.", "At a charge of −1 the defect can capture a hole from the valence-band top, which frees 3.26 eV. Its luminescence isn't settled, since its levels aren't, so these numbers are only for information. The atoms then move, by 10.6 amu^½ Å in mass-weighted distance, and give 1.36 eV to phonons, so the emission peaks at 1.90 eV. Of that relaxation, 0.36 eV is the correction for the cell's size, mostly for the ions' polarisation beyond it. The motion and its forces are only those within the cell. By the forces that set off that motion, the phonons' mean energy is 38 meV, and so the Huang–Rhys factor is 36. That makes the band 0.53 eV wide at half its height in the cold, and 0.68 eV at 300 K. The two states' parabolas cross 0.66 eV up, which is the classical barrier to capture without light. Any error in HSE06's gap passes into these energies. This capture is at the level (0/−1), 3.26 eV above the valence-band top and 2.45 eV below the conduction-band bottom. That isn't among the levels above, since the state at a charge of 0 misses being stable by 0.48 eV where it comes nearest. In that state, with one unpaired electron and 42% of the atoms' spin on one Au and one O, it has 8 O at 2.29 to 2.75 Å and 3 Zr at 2.57 to 2.65 Å, and one O atom has moved 0.9 Å away from it.", "At a charge of −2 and −3 at least one starting structure didn't settle, or moved atoms too far out for this cell, and is left out. Where Au has a partly filled d or f shell, its levels are less sure, since r²SCAN misplaces such a shell. The search stops at a charge of +4, though the defect may have more electrons to lose. So a level may be missing, and the formation energy too high where the Fermi level is low. Runs beyond it were made, but some didn't settle or moved atoms too far out for this cell.", "These further numbers aren't settled. States at a charge of −2 and −3 aren't counted, since a rearrangement reached the far half of the cell. If they are counted, then by r²SCAN's own states, at +4, +3, +2, +1, 0, −1, −2 and −3, (−1/−2) lies 0.68 eV below the conduction-band bottom, and (−2/−3) lies 0.48 eV below the conduction-band bottom.", "The chemical potentials rest on energies at 0 K in r²SCAN, by our DFT code, of the elements, the host and any competing phases, each relaxed within its symmetry and searched for lower magnetic states in small cells. Those phases were picked from lists of known and predicted crystals by earlier calculations and learned potentials' estimates, so one may have been missed. Unmeasured cells that seem to be only the host with a little of the guest weren't counted."], "on HSE06": ["The defect's levels aren't settled, since at a charge of −2 and −3 a rearrangement reached the far half of the cell. Started from the same rearrangement, the perfect supercell gains nothing that matters in PBEsol, so the rearrangement is the defect's own, and reaches too far for this cell. The study goes on without counting those runs of the defect, so none of the numbers below is settled. That leaves no calculated state at a charge of −2, though one there may be stable. It may lie far lower, so any formation energy below may be far too high, and any charge beyond those that were calculated is a guess.", "Our DFT code then relaxed the perfect cell and nine of the defect's structures in HSE06, on the same lattice. The perfect cell's atoms moved by up to 0.02 Å, which gained 0.02 eV, and the defect's structures were given the same moves beforehand. The valence-band top and the gap of 5.71 eV are HSE06's by our DFT code for the crystal's own cell, whose atoms were relaxed likewise, but on a k-mesh and with its symmetry kept. That hardly changed the gap.", "At each structure's end our DFT code searched for a lower electronic state, with the net spin free. The atoms were held in that search, so it can miss a state that is lower only once they have moved. For the states that count it found none more than 0.03 eV lower.", "It takes more than one electron at once (negative U), and there the charge +2 lies 0.18 eV higher. (+1/−1) lies 3.86 eV above the valence-band top and 1.85 eV below the conduction-band bottom. It takes more than one electron at once (negative U), and there the charge 0 lies 0.49 eV higher. (−1/−3) isn't settled: at a charge of −2, a state that holds its hole may be missing. Whatever that state's energy, the charges −1 and −3 cross 5.41 eV above the valence-band top and 0.30 eV below the conduction-band bottom. The charge of −1 may not be stable at all, since the state at a charge of −2 may lie lower.", "At a charge of +3, it has 4 O at 1.96 to 2.00 Å. At a charge of +4, with one unpaired electron and 81% of the atoms' spin on one Au and two O, it has 6 O at 1.96 to 2.25 Å. At a charge of +1, it has 8 O at 2.28 to 2.46 Å and 4 Zr at 2.75 Å. At a charge of −1, it has 7 O at 2.40 to 2.90 Å and 3 Zr at 2.54 to 2.59 Å, and one O atom has moved 2.0 Å away from it. At a charge of −3, it has 8 O at 2.31 to 2.80 Å and 4 Zr at 2.63 to 2.81 Å, and one O atom has moved 1.2 Å away from it.", "The defect's own relaxation in HSE06 gained 0.04 eV at +4, 0.05 eV at +3, 0.03 eV at +2, 0.02 eV at +1, 0.03 eV at 0, 0.04 eV at −1 and 0.09 eV at −3.", "At a charge of −1 the defect can capture a hole from the valence-band top, which frees 3.37 eV. Its luminescence isn't settled, since its levels aren't, so these numbers are only for information. The atoms then move, by 10.7 amu^½ Å in mass-weighted distance, and give 1.46 eV to phonons, so the emission peaks at 1.91 eV. Of that relaxation, 0.37 eV is the correction for the cell's size, mostly for the ions' polarisation beyond it. The motion and its forces are only those within the cell. By the forces that set off that motion, the phonons' mean energy is 38 meV, and so the Huang–Rhys factor is 38. That makes the band 0.56 eV wide at half its height in the cold, and 0.70 eV at 300 K. The two states' parabolas cross 0.63 eV up, which is the classical barrier to capture without light. Any error in HSE06's gap passes into these energies. This capture is at the level (0/−1), 3.37 eV above the valence-band top and 2.34 eV below the conduction-band bottom. That isn't among the levels above, since the state at a charge of 0 misses being stable by 0.49 eV where it comes nearest.", "At a charge of −2 and −3 at least one starting structure didn't settle, or moved atoms too far out for this cell, and is left out. Where Au has a partly filled d or f shell, its levels are less sure, since its starting structures and spins come from semilocal functionals, and a hybrid too can misplace such a shell. The search stops at a charge of +4, though the defect may have more electrons to lose. So a level may be missing where the Fermi level is low. Runs beyond it were made, but some didn't settle or moved atoms too far out for this cell.", "These further numbers aren't settled. States at a charge of −2 and −3 aren't counted, since a rearrangement reached the far half of the cell before the hybrid's own relaxation. If they are counted, then by HSE06's own states, at +4, +3, +2, +1, 0, −1, −2 and −3, (−1/−2) lies 0.59 eV below the conduction-band bottom, and (−2/−3) lies 0.31 eV below the conduction-band bottom."], "on DD-RSH-CAM": ["The defect's levels aren't settled, since at a charge of −2 and −3 a rearrangement reached the far half of the cell. Started from the same rearrangement, the perfect supercell gains nothing that matters in PBEsol, so the rearrangement is the defect's own, and reaches too far for this cell. The study goes on without counting those runs of the defect, so none of the numbers below is settled. That leaves no calculated state at a charge of −2, though one there may be stable. It may lie far lower, so any formation energy below may be far too high, and any charge beyond those that were calculated is a guess.", "Our DFT code then relaxed the perfect cell and nine of the defect's structures in DD-RSH-CAM, on the same lattice. The perfect cell's atoms moved by up to 0.03 Å, which gained 0.08 eV, and the defect's structures were given the same moves beforehand. The valence-band top and the gap of 6.64 eV are DD-RSH-CAM's by our DFT code for the crystal's own cell, whose atoms were relaxed likewise, but on a k-mesh and with its symmetry kept. That widened the gap by 0.03 eV. DD-RSH-CAM's share of exact exchange falls from 100% at short range to 20% at long range, which is the inverse of the crystal's electronic permittivity, and is half way between at 0.3 Å. Where a band edge is made of d levels whose shell isn't full, DD-RSH-CAM's gap can be far too wide: by 1 to 3 eV in the monoxides from MnO to NiO (Liu et al., 2020, J. Phys.: Condens. Matter 32, 015502). In our tests it is 0.7 eV too wide in TiO₂, whose shell is empty, and in LiCoO₂, whose cobalt has no moment, it is 6.5 eV where HSE06 gives 4.2.", "At each structure's end our DFT code searched for a lower electronic state, with the net spin free. The atoms were held in that search, so it can miss a state that is lower only once they have moved. For the states that count it found none more than 0.03 eV lower.", "It takes more than one electron at once (negative U), and there the charge +2 lies 0.19 eV higher. (+1/−1) lies 4.53 eV above the valence-band top and 2.11 eV below the conduction-band bottom. It takes more than one electron at once (negative U), and there the charge 0 lies 0.47 eV higher. (−1/−3) isn't settled: at a charge of −2, a state that holds its hole may be missing. Whatever that state's energy, the charges −1 and −3 cross 6.01 eV above the valence-band top and 0.62 eV below the conduction-band bottom. The charge of −1 may not be stable at all, since the state at a charge of −2 may lie lower.", "That puts (+4/+3) 4.48 eV, (+3/+1) 3.67 eV and (+1/−1) 1.97 eV below HSE06's conduction-band bottom.", "At a charge of +3, it has 4 O at 1.94 to 1.99 Å. At a charge of +4, with one unpaired electron and 81% of the atoms' spin on one Au and two O, it has 6 O at 1.96 to 2.25 Å. At a charge of +1, it has 8 O at 2.29 to 2.47 Å and 4 Zr at 2.76 Å. At a charge of −1, it has 7 O at 2.41 to 2.90 Å and 3 Zr at 2.56 to 2.61 Å, and one O atom has moved 2.0 Å away from it. At a charge of −3, it has 8 O at 2.32 to 2.81 Å and 4 Zr at 2.64 to 2.81 Å, and one O atom has moved 1.1 Å away from it.", "The defect's own relaxation in DD-RSH-CAM gained 0.09 eV at +4, 0.11 eV at +3, 0.07 eV at +2, 0.05 eV at +1, 0.08 eV at 0, 0.13 eV at −1 and 0.19 eV at −3.", "At a charge of +3 the defect can capture an electron from the conduction-band bottom, which frees 3.86 eV. Its luminescence isn't settled, since its levels aren't, so these numbers are only for information. The atoms then move, by 4.4 amu^½ Å in mass-weighted distance, and give 1.66 eV to phonons, so the emission peaks at 2.21 eV. Of that relaxation, 0.41 eV is the correction for the cell's size, mostly for the ions' polarisation beyond it. The motion and its forces are only those within the cell. By the forces that set off that motion, the phonons' mean energy is 75 meV, and so the Huang–Rhys factor is 22. That makes the band 0.83 eV wide at half its height in the cold, and 0.88 eV at 300 K. The two states' parabolas cross 0.73 eV up, which is the classical barrier to capture without light. Any error in DD-RSH-CAM's gap passes into these energies. This capture is at the level (+3/+2), 2.77 eV above the valence-band top and 3.86 eV below the conduction-band bottom. That isn't among the levels above, since the state at a charge of +2 misses being stable by 0.19 eV where it comes nearest. In that state, with one unpaired electron and 39% of the atoms' spin on one Au, it has 6 O at 2.12 to 2.46 Å.", "At a charge of −2 and −3 at least one starting structure didn't settle, or moved atoms too far out for this cell, and is left out. Where Au has a partly filled d or f shell, its levels are less sure, since its starting structures and spins come from semilocal functionals, and a hybrid too can misplace such a shell. The search stops at a charge of +4, though the defect may have more electrons to lose. So a level may be missing where the Fermi level is low. Runs beyond it were made, but some didn't settle or moved atoms too far out for this cell.", "These further numbers aren't settled. States at a charge of −2 and −3 aren't counted, since a rearrangement reached the far half of the cell before the hybrid's own relaxation. If they are counted, then by DD-RSH-CAM's own states, at +4, +3, +2, +1, 0, −1, −2 and −3, (−1/−2) lies 0.87 eV below the conduction-band bottom, and (−2/−3) lies 0.59 eV below the conduction-band bottom."]}, "run_times": ["HSE06 single point, with a search for lower states, in our DFT code, 2 runs (60 to 61 atoms): 186 to 487 s each on 8 vCPUs (AMD EPYC, Intel Xeon).", "HSE06 relaxation, with a search for lower states, in our DFT code, 10 runs (60 to 61 atoms): 112 to 2,216 s each on 8 vCPUs (AMD EPYC, Intel Xeon).", "HSE06 band edges of the host in our DFT code (6 atoms): 7 s on 16 vCPUs (AMD EPYC).", "HSE06 relaxation of the host's own cell in our DFT code (6 atoms): 18 s on 8 vCPUs (AMD EPYC).", "HSE06 band edges of the host in our DFT code (6 atoms): 16 s on 8 vCPUs (AMD EPYC).", "DD-RSH-CAM single point, with a search for lower states, in our DFT code, 2 runs (60 to 61 atoms): 276 to 874 s each on 8 vCPUs (AMD EPYC, Intel Xeon).", "DD-RSH-CAM relaxation, with a search for lower states, in our DFT code, 10 runs (60 to 61 atoms): 160 to 1,395 s each on 8 vCPUs (AMD EPYC, Intel Xeon).", "DD-RSH-CAM band edges of the host in our DFT code (6 atoms): 8 s on 16 vCPUs (AMD EPYC).", "DD-RSH-CAM relaxation of the host's own cell in our DFT code (6 atoms): 31 s on 8 vCPUs (Intel Xeon).", "DD-RSH-CAM band edges of the host in our DFT code (6 atoms): 13 s on 8 vCPUs (AMD EPYC)."]}